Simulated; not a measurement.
{"formula": "BaCeAgTe2Se", "space_group": "Cmcm", "property": "band gap", "method": {"name": "HSE06, without phonons or spin–orbit coupling", "program": "dft", "known_error": "We have no test on such magnets, and in our tests on 44 magnetic insulators of 3d metals HSE06 missed the measured gap by 0.7 eV on average."}, "notes": ["Whether the gap is direct is judged in the zone of the magnetic cell, which is twice as large as the crystal's primitive cell and folds its bands.", "Spin–orbit coupling, which is left out, splits a partly filled f shell, and may change this gap markedly.", "The remaining notes are on the crystal's structure and ground state.", "r²SCAN leaves the 4f electron of trivalent Ce at the Fermi level, which can make an insulator a metal. A partly filled 4f shell has several states in r²SCAN, and a calculation can end in one that is up to 0.1 eV per atom above the lowest.", "r²SCAN+rVV10 can choose the wrong magnetic order, or give one to a crystal that really has none."], "caution": "The crystal's structure or ground state is in some doubt; see the notes after the results.", "values": {"band_gap_eV": 1.69, "gap_type": "indirect", "least_direct_gap_eV": 2.11, "band_gap_with_spin_orbit_eV": null}, "structure": {"cell": {"a": 4.543, "b": 14.88, "c": 11.172}, "sites": [["Ag", "4c", 0, 0.474, 0.25], ["Ba", "4c", 0, 0.7352, 0.25], ["Ce", "4a", 0, 0, 0], ["Te", "8f", 0, 0.3548, 0.0576], ["Se", "4c", 0, 0.0738, 0.25]], "relaxed_in": "r²SCAN+rVV10", "starting_structure": "a calculated one from the Open Quantum Materials Database"}, "ground_state": {"method": "r²SCAN+rVV10", "program": "dft", "energy_above_hull_meV_per_atom": 0, "band_gap_eV": 0.76, "band_gap_with_spin_orbit_eV": 0.71, "magnetic_order": "antiferromagnetic", "kind_of_order_is_decided_in_this_method": false}, "notes_on_the_results": {"notes": ["HSE06 with spin–orbit coupling isn't set up here for magnets. The change that the coupling makes in r²SCAN+rVV10 would leave a gap of 1.64 eV, but what it does to this partly filled shell there needn't hold in HSE06.", "The remaining notes are on the crystal's structure and ground state.", "The magnetic order is undecided, since the states that were compared may fill their orbitals differently."]}, "run_times": {"this_property": ["HSE06 single point with band energies (24 atoms, 12 k-points, bands at 7 k-points, spin-polarised): 29 min on 32 vCPUs (Intel Xeon)."]}}